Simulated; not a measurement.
{"formula": "Ca2Ge0.5Si0.5O4", "space_group": "Pnma", "property": "random alloy", "of": {"alloy": "Ca2Ge1-xSixO4", "x": 0.5}, "method": {"name": "r²SCAN on a special quasirandom cell of 112 atoms, at 0 K and without the entropy of mixing; the gap is HSE06's without spin–orbit coupling, self-consistent on one k-point, plus what a dense mesh adds in the end members, and with degenerate band edges averaged", "program": "The DFT code, and icet 4.0 for the arrangement", "known_error": "In our tests on crystals other than halides to which it gave 4 to 6 eV, HSE06 missed 14 measured band gaps by 0.4 eV on average, nearly always too narrow, and 28 edges of absorption by as much, either way; in 15 alloys, mostly of tetrahedral semiconductors, its bowing was 0.2 eV off on average."}, "notes": ["In our tests two codes' mixing energies differed by up to 1.3 meV per atom, which here would be 0.04 eV in the interaction parameter.", "The distances are means over each shared site's 4 nearest atoms.", "Coordinates of k are in the reciprocal axes of the conventional cell."], "values": {"band_gap_eV": 5.62, "band_gap_with_spin_orbit_eV": 5.62, "gap_type": "indirect", "valence_top_at": "zone-boundary point k = (0, 0, 0.5)", "conduction_bottom_at": "Γ", "least_direct_gap_eV": 5.8, "bowing_at_this_x_eV": 0.31, "end_members_gaps_in_this_structure_eV": {"Ca2GeO4": 5.46, "Ca2SiO4": 5.94}, "mixing_energy_meV_per_atom": 1.5, "interaction_parameter_eV_per_shared_site": 0.041, "formation_energy_eV_per_atom": -3.064, "density_g_per_cm3": 3.28, "volume_Å3_per_atom": 14.07, "volume_above_vegards_law_percent": 0.0, "mean_nearest_neighbour_distances_Å": {"Ge–O": 1.77, "Si–O": 1.65}}, "structure": {"cell": {"a": 11.3, "b": 6.76, "c": 5.157}, "sites": [["Ca", "4a", 0, 0, 0], ["Ca", "4c", 0.2198, 0.25, 0.4913], [{"Ge": 0.5, "Si": 0.5}, "4c", 0.4038, 0.25, 0.9286], ["O", "4c", 0.0427, 0.25, 0.7077], ["O", "4c", 0.4073, 0.25, 0.2552], ["O", "8d", 0.163, 0.5496, 0.2901]], "relaxed_in": "r²SCAN", "starting_structure": "one between the relaxed Ca2GeO4 and Ca2SiO4, both begun in the structure of Ca2GeO4, which is a measured one from the Crystallography Open Database"}, "ground_state": {"method": "r²SCAN", "program": "dft", "energy_above_hull_meV_per_atom": 1}, "notes_on_the_results": {"notes": ["The structure is the supercell's average, in Ca2GeO4's symmetry, and the atoms lie up to 0.09 Å from its sites. A learned potential took the relaxation's first steps, and DFT finished it.", "The formation energy is relative to fcc Ca, diamond Ge, diamond Si and O₂ molecules."]}, "run_times": {"this_property": ["r²SCAN single point, 2 runs (28 atoms): 15 s (24 k-points, spin-polarised) and 32 s (108 k-points) on 4 vCPUs.", "r²SCAN relaxation (28 atoms, 24 k-points, 4 steps): 16 s on 4 vCPUs (AMD EPYC 9R45).", "r²SCAN single point with band energies, 2 runs (28 atoms, 24 k-points): 6 s (bands at 16 k-points) and 9 s (bands at 52 k-points) on 16 vCPUs (AMD EPYC).", "The learned potential PET-MAD, first guess at the structure, which DFT may not use (28 atoms): 14 s on 4 vCPUs (AMD EPYC).", "r²SCAN single point, 3 runs (28 atoms): from 12 s (24 k-points, spin-polarised) to 26 s (32 k-points) on 4 vCPUs (AMD EPYC), summing to 61 s.", "r²SCAN single point (28 atoms, 108 k-points): 10 s on 16 vCPUs (AMD EPYC).", "r²SCAN relaxation, 2 runs (4 steps): 8 s (28 atoms, 24 k-points) and 68 s (112 atoms, 2×2×2 k-mesh) on 16 vCPUs (AMD EPYC).", "r²SCAN single point with band energies, 3 runs: from 9 s (28 atoms, 24 k-points, bands at 25 k-points) to 25 s (112 atoms, 1 k-point, bands at 3 k-points) on 16 vCPUs (AMD EPYC), summing to 48 s.", "r²SCAN single point with band energies, 2 runs (28 atoms, 4 k-points, bands at 3 k-points): 13 s each on 4 vCPUs (AMD EPYC).", "The learned potential PET-MAD, relaxations of the shaken end members, with the choice of their supercell (112 atoms): 67 s on 4 vCPUs (AMD EPYC).", "HSE06 single point with band energies, 4 runs (28 atoms, bands at 3 k-points): from 23 s (18 k-points) to 37 s (4 k-points) on 16 vCPUs (AMD EPYC), summing to 1.9 min.", "icet and the learned potential PET-MAD, search for a special quasirandom structure, and its relaxation to start DFT from (112 atoms): 43 s on 4 vCPUs (AMD EPYC).", "r²SCAN+SOC single point with band energies, 2 runs (28 atoms, 4 k-points, bands at 3 k-points): 13 to 15 s each on 16 vCPUs (AMD EPYC).", "HSE06 single point with unfolded bands (112 atoms, 1 k-point, bands at 3 k-points): 23 min on 16 vCPUs (AMD EPYC).", "Together these used 7.8 vCPU-hours.", "Its runs, timed or not, include those on its pure end members."]}}